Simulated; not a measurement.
{"formula": "NiInTeO6", "space_group": "P4_2nm", "property": "lattice thermal conductivity", "of": {"temperature_K": 300}, "method": {"name": "the phonons' Boltzmann equation with three-phonon, four-phonon and isotope scattering but none by spins, and wave-like tunnelling between branches, on forces from r²SCAN+U", "program": "The DFT code, phono3py 4.13 and FourPhonon 1.3, with our own scripts for the force constants", "known_error": "In our test of r²SCAN near 300 K on 44 crystals that are bonded in three dimensions, it lay typically 13% above single crystals' measured values and 50% above polycrystals', and one in ten was off by a factor of 2. None of those was a metal or a magnet, or held hydrogen."}, "notes": ["The crystal is taken as perfectly ordered, and any mixing of its elements on one kind of site, as in a solid solution, would usually lower the conductivity, and greatly if their masses differ widely.", "The conductivity is a mean over directions, for the perfect lattice as it is at 0 K, whether or not that survives to this temperature.", "The force constants were fitted to the forces in 40 randomly displaced supercells, without the long-range forces of Born charges, for which the crystal's gap in r²SCAN+U is too narrow.", "The strongest bonds set the cubic forces' share, which says little of a loosely held atom.", "The carriers' medians are weighted by the heat that each mode carries, and that of the free path needn't be the product of the other two. These medians follow whichever modes still carry the heat, so more scattering can raise them.", "Branches are counted from the lowest at each wavevector.", "The phonons' mesh has 405 wavevectors, and a listed mode's share of the heat is that of all its equivalent wavevectors together. The modes nearest Γ also stand for the longer waves that the mesh misses, so their shares, and those of the lowest frequencies, depend on the mesh.", "Tunnelling between branches is in the conductivity, and is left out of the shares of the heat and of the medians.", "The heat capacity and the diffusivity too are the vibrations' alone.", "Wavevectors q are in the reciprocal axes of the conventional cell.", "The values leave out spin–orbit coupling.", "The remaining notes are on the crystal's structure and ground state.", "In our tests on oxides, the gap in r²SCAN with a U missed measured ones by 0.5 eV on average, and was about as often too wide as too narrow.", "r²SCAN+U can choose the wrong magnetic order, or give one to a crystal that really has none."], "caution": "The crystal's structure or ground state is in some doubt; see the notes after the results.", "values": {"conductivity_W_per_m_K": 8.5, "conductivity_by_axis_W_per_m_K": {"a": 8.6, "b": 8.6, "c": 8.1}, "isotopically_pure_conductivity_W_per_m_K": 8.5, "conductivity_in_100_nm_grains_W_per_m_K": 6.2, "conductivity_by_axis_within_one_100_nm_grain_W_per_m_K": {"a": 6.5, "b": 6.5, "c": 5.7}, "frequency_below_which_heat_is_carried_in_100_nm_grains_cm-1": {"50%": 96, "90%": 231}, "percent_of_heat_by_the_lowest_three_branches_in_100_nm_grains": 54, "lattice_thermal_diffusivity_mm2_per_s": 3.1, "isochoric_heat_capacity_MJ_per_m3_K": 2.74, "heat_carriers": {"median_free_path_nm": 23, "median_speed_km_per_s": 3.1, "median_lifetime_ps": 7.7, "percent_of_heat_capacity_that_carries_half_the_heat": 1.9}, "frequency_below_which_heat_is_carried_cm-1": {"50%": 84, "90%": 193}, "percent_of_heat_by_frequency_cm-1": {"0 to 50": 18, "50 to 100": 43, "100 to 150": 24, "150 to 200": 5, "200 to 250": 4, "250 to 300": 2, "over 300": 4}, "percent_of_heat_by_branch": {"1": 24, "2": 18, "3": 21, "4": 7, "5": 10, "6": 4, "7 to 54": 17}, "modes_that_carry_the_most_heat": [{"branch": 3, "at": "q = (1/9, 0, 0)", "equivalent_wavevectors": 4, "frequency_cm-1": 44, "speed_km_per_s": 5.5, "lifetime_ps": 32, "percent_of_heat": 4.5}, {"branch": 3, "at": "q = (0, 0, 1/5)", "equivalent_wavevectors": 2, "frequency_cm-1": 55, "speed_km_per_s": 7.5, "lifetime_ps": 33, "percent_of_heat": 3.9}, {"branch": 1, "at": "q = (1/9, 0, 1/5)", "equivalent_wavevectors": 8, "frequency_cm-1": 38, "speed_km_per_s": 3.5, "lifetime_ps": 40, "percent_of_heat": 3.7}, {"branch": 3, "at": "q = (1/9, 0, 1/5)", "equivalent_wavevectors": 8, "frequency_cm-1": 65, "speed_km_per_s": 5.8, "lifetime_ps": 11, "percent_of_heat": 3.0}, {"branch": 2, "at": "q = (1/9, 1/9, 1/5)", "equivalent_wavevectors": 8, "frequency_cm-1": 54, "speed_km_per_s": 4.5, "lifetime_ps": 16, "percent_of_heat": 2.3}, {"branch": 1, "at": "q = (2/9, 1/9, 1/5)", "equivalent_wavevectors": 16, "frequency_cm-1": 52, "speed_km_per_s": 3.8, "lifetime_ps": 13, "percent_of_heat": 2.2}, {"branch": 5, "at": "q = (1/9, 0, 2/5)", "equivalent_wavevectors": 8, "frequency_cm-1": 113, "speed_km_per_s": 6.2, "lifetime_ps": 8.8, "percent_of_heat": 2.0}, {"branch": 2, "at": "q = (2/9, 1/9, 0)", "equivalent_wavevectors": 8, "frequency_cm-1": 52, "speed_km_per_s": 4.7, "lifetime_ps": 13, "percent_of_heat": 1.7}], "heat_capacity_weighted_anharmonic_linewidth_percent_of_frequency": 1.3, "cubic_forces_at_classical_thermal_displacements_percent_of_harmonic": 15, "four_phonon_percent_of_heat_carrying_phonons_scattering": 4, "tunnelling_percent_of_conductivity": 4}, "structure": {"cell": {"a": 4.724, "c": 9.162}, "sites": [["Ni", "2a", 0, 0, 0], ["In", "2a", 0, 0, 0.3336], ["Te", "2a", 0, 0, 0.6661], ["O", "4c", 0.1776, 0.1776, 0.8349], ["O", "4c", 0.196, 0.196, 0.5166], ["O", "4c", 0.2053, 0.2053, 0.1597]], "relaxed_in": "r²SCAN+U (U = 2.4 eV on Ni)", "starting_structure": "a calculated one from the Alexandria database"}, "ground_state": {"method": "r²SCAN+U", "program": "dft", "energy_above_hull_meV_per_atom": 99, "magnetic_order": "antiferromagnetic"}, "notes_on_the_results": {"notes": ["The forces are those of the antiferromagnetic state that was calculated, at 0 K. Its spins or orbitals then have less symmetry than the crystal, so the fit averages the force constants over their domains, and misses the harmonic forces by 3.1%. Heat that the spins carry is left out, and so is their scattering of phonons. That scattering would lower the lattice's part, above all where the spins are disordered. In our test at 300 K, MnF₂, MnO and MnTe, and NiO and Fe₂O₃ with a U, came out at 0.7 to 1.4 times their measured conductivities, but Cr₂O₃ at 3.4 times.", "The conductivity would be 4% higher without four-phonon scattering, and unchanged in the relaxation-time approximation.", "Our own correction for the longest sound waves, which phono3py's mesh samples poorly, gives 10% of the conductivity.", "The grains' walls are taken to scatter every phonon. The conductivity in grains includes 0.36 W/(m K) of tunnelling, which was calculated again with the walls' scattering added to the modes' widths. The values by axis within one grain include tunnelling.", "Tunnelling isn't calculated again for the mean values without four-phonon scattering and with one isotope of each element, but is held at 0.36 W/(m K).", "By the fitted force constants, the lowest optical mode at Γ is 85 cm⁻¹, moving the atoms mostly perpendicular to c, with 63% of its kinetic energy on In, 23% on Te and 12% on O; and the lowest mode of the waves that double the cell, at Z, is 42 cm⁻¹, moving the atoms mostly perpendicular to c, with 33% of its kinetic energy on In, 32% on Te, 24% on O and 12% on Ni. A mode can be low because its atoms are heavy, so these shares needn't show which atom is held most loosely. But a separate calculation by frozen waves gave 22 cm⁻¹ for the lowest mode of the waves that double the cell. So at least one of the two calculations is off there, and the conductivity may be too.", "A separate calculation of its harmonic spectrum, by frozen waves, found no imaginary mode at its own wavevectors.", "The remaining notes are on the crystal's structure and ground state.", "The ground state's band edges weren't searched for again with spin–orbit coupling, so its gap with that may be too wide."]}, "run_times": {"this_property": ["Drawing of randomly displaced supercells: 3 s on 4 vCPUs (Intel Xeon).", "r²SCAN+U single point, 44 runs (spin-polarised): from 2.5 min (108 atoms, 18 k-points) to 17 min (180 atoms, 32 k-points) on 16 vCPUs (AMD EPYC), summing to 4.7 h.", "phono3py and FourPhonon, phonon Boltzmann transport with three-phonon scattering and randomly sampled four-phonon processes, after a fit of force constants to given forces (18 atoms, 405 three-phonon q-points): 2.9 min on 16 vCPUs (AMD EPYC).", "Together these used 76 vCPU-hours."]}}